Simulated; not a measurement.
{"material": "amorphous B₃₇H₃₂N₃₁ at 2.618 g/cm³", "nominal_atomic_percent": {"B": 37.0, "H": 32.0, "N": 31.0}, "how_its_cells_were_made": "Learned potentials (NEPs) cooled 6 melts of about 129 atoms (starting temperature 4000 K) at 35 K/ps, at the stated density. Of several coolings of each, the amorphous one of lowest energy was annealed by the learned potential PET-MAD. The amorphous ones were 3 from NEP89. VASP, in r²SCAN+rVV10 without spin, then relaxed each glass's atoms at 0 K. Springs hindered gas molecules from forming while it was hot. The density is an input. So fast a quench leaves far more dangling bonds than a real film has, and the composition may really crystallise or unmix.", "cell": "Number 3 of 3. One cell's values scatter about the glass's.", "atoms_in_the_cell": {"B": 47, "H": 41, "N": 40}, "structure": {"method": "A learned potential's quench, last relaxed in r²SCAN+rVV10 by our DFT code.", "cubic_cell_side_angstrom": 8.895, "positions_angstrom": {"B": [[3.22, 2.57, 0.44], [4.26, 7.24, 2.27], [7.71, 6.94, 0.63], [5.58, 1.15, 5.98], [4.83, 3.09, 7.64], [1.44, 0.55, 7.06], [8.16, 1.39, 2.45], [4.57, 0.47, 1.27], [4.54, 4.51, 2.69], [8.23, 4.57, 0.65], [1.6, 1.21, 1.43], [4.72, 7.32, 8.39], [3.51, 5.85, 2.83], [0.05, 8.34, 2.26], [3.11, 0.82, 5.18], [7.94, 0.93, 6.41], [5.23, 5.37, 6.67], [7.16, 2.26, 1.42], [7.1, 8.78, 4.25], [8.32, 0.57, 0.1], [6.76, 5.24, 2.57], [2.0, 4.06, 4.29], [4.74, 3.47, 5.11], [3.84, 0.66, 7.69], [0.54, 5.76, 1.85], [4.93, 5.62, 4.08], [1.64, 4.27, 8.64], [3.16, 4.28, 5.42], [1.86, 5.54, 2.88], [2.92, 4.38, 2.12], [8.52, 7.87, 7.66], [6.87, 3.32, 6.59], [0.41, 3.24, 6.45], [3.7, 2.27, 3.06], [1.27, 2.44, 2.61], [4.29, 7.74, 5.97], [2.53, 0.32, 2.72], [2.38, 7.42, 7.69], [2.33, 8.73, 0.77], [6.36, 0.29, 8.27], [0.33, 5.25, 5.75], [3.46, 5.04, 8.45], [8.27, 7.48, 5.42], [7.88, 5.62, 6.96], [5.45, 6.52, 1.35], [8.48, 2.91, 4.56], [0.69, 0.62, 4.47]], "H": [[7.1, 6.11, 4.34], [8.34, 3.97, 2.63], [1.42, 5.5, 6.14], [0.2, 6.37, 3.78], [1.45, 7.64, 3.73], [6.2, 7.27, 6.81], [5.57, 0.41, 1.91], [2.78, 4.16, 6.5], [1.6, 7.83, 0.88], [5.24, 0.8, 3.91], [5.59, 6.6, 0.11], [6.27, 2.98, 1.63], [7.08, 2.2, 8.31], [6.51, 1.83, 4.2], [5.77, 2.94, 3.28], [0.87, 6.42, 8.74], [0.81, 6.26, 7.21], [4.61, 7.49, 4.85], [7.08, 3.34, 7.76], [6.56, 7.75, 4.52], [2.87, 6.18, 6.03], [4.9, 7.69, 3.19], [2.16, 7.54, 5.59], [5.68, 4.42, 0.85], [4.98, 2.46, 1.34], [3.04, 6.78, 0.66], [1.98, 2.03, 0.52], [6.85, 8.62, 2.22], [1.25, 4.97, 3.74], [7.52, 3.44, 4.06], [3.54, 3.03, 5.33], [0.65, 3.12, 1.86], [2.79, 2.45, 7.35], [5.53, 2.73, 8.51], [6.54, 5.37, 8.53], [7.92, 3.36, 0.58], [2.46, 6.41, 3.57], [6.82, 4.95, 5.35], [6.57, 6.99, 1.58], [0.41, 2.64, 8.33], [2.25, 4.99, 7.74]], "N": [[6.06, 0.98, 4.5], [6.32, 5.76, 3.78], [0.06, 0.49, 7.51], [2.94, 4.03, 0.62], [5.18, 6.95, 6.97], [4.2, 0.44, 6.18], [3.36, 6.61, 8.6], [7.53, 5.59, 8.64], [1.01, 3.2, 7.73], [5.47, 2.73, 6.21], [4.89, 8.87, 8.65], [4.84, 3.24, 3.56], [1.75, 0.77, 5.65], [2.47, 3.2, 3.07], [2.5, 0.02, 8.02], [0.94, 7.02, 7.89], [7.77, 7.11, 6.67], [5.59, 4.99, 1.69], [8.76, 7.04, 1.61], [4.1, 1.96, 1.49], [7.11, 1.49, 0.15], [8.79, 6.36, 4.74], [0.18, 0.73, 1.35], [4.63, 4.59, 7.77], [4.5, 5.0, 5.34], [3.48, 8.46, 1.76], [2.86, 7.18, 6.22], [8.08, 4.84, 2.18], [1.24, 8.54, 3.33], [8.08, 2.48, 6.02], [6.57, 0.59, 6.86], [8.34, 0.05, 5.15], [6.71, 4.85, 6.35], [3.39, 1.01, 3.79], [7.51, 8.17, 8.8], [0.22, 1.86, 3.63], [0.73, 4.95, 0.57], [3.6, 2.19, 7.92], [0.7, 3.82, 5.11], [7.6, 8.88, 2.85]]}}, "density": {"method": "It's an input.", "g_per_cm3": 2.62}, "pressure": {"method": "The static pressure at that density, in r²SCAN+rVV10 by our DFT code.", "known_error": "It was within 1.5 GPa of VASP's in 19 films. It depends on the quench, and isn't a prediction of a deposited film's stress.", "caution": "Some of these results are doubtful; see the notes after them.", "gpa": 17.2, "notes_on_the_results": {"caution": ["At this density the quenched network is strongly compressed, so the values below aren't those of a film that is free of stress."]}}, "thermal_conductivity": {"method": "Calculated by the harmonic theory of Allen and Feldman, in r²SCAN+rVV10 without spin, by our plane-wave PAW DFT code. That relaxed the cell's atoms again at its volume, to 0.003 eV/Å, and found its force constants by perturbation theory, at 500 eV and the k-point (¼, ¼, ¼). They were interpolated to 4×4×4 wavevectors, with the long-ranged forces of the Born charges. A mode's diffusivity sums its couplings to the others by the heat flux, and we gave that sum's delta function a Gaussian's standard deviation of 2.4 meV, which is four spacings of the lower half of the modes. The modes have Bose–Einstein statistics, and the structure is frozen at every temperature. Anharmonicity, the long free paths of sound waves, any electrons' heat and a film's interfaces are left out.", "known_error": "It failed its check, and can read far too low. For 17 films of silicon nitride, silicon and carbon at room temperature, it gave a median 0.7 of the measured value, and 0.4 to 1.0 for eight in ten. It told them apart no better than one constant does. Hydrogenated silicon came out at a third of the measured value, and a bulk diamond-like carbon at under a tenth. Three carbon films read 0.8 to 1.5 at room temperature, and 0.4 to 0.9 at 100 K.", "cautions": ["Some of these results are doubtful; see the notes after them."], "at_300_k_w_per_m_k": 1.68, "along_x_y_and_z_at_300_k_w_per_m_k": [1.71, 1.66, 1.67], "by_temperature_w_per_m_k": {"100 K": 0.444, "150 K": 0.795, "200 K": 1.13, "250 K": 1.43, "300 K": 1.68, "400 K": 2.07, "500 K": 2.33, "600 K": 2.51}, "notes_on_the_results": {"cautions": ["In this cell, halving or doubling the Gaussian changes the value at 300 K by 12%.", "In this cell, halving or doubling the Gaussian changes the value at 100 K by 38%."]}}, "dielectric_response": {"method": "Perturbation theory in r²SCAN+rVV10 by our DFT code, on a shifted 2×2×2 mesh, with the ions' part from the harmonic modes at Γ. One soft mode can dominate that part in a cell.", "known_error": "These weren't checked against measurements, and defect levels in a quenched cell's gap can inflate them. In 16 cells the electronic constant was a median 7% above that of a method in VASP, and the static one 11%.", "electronic_dielectric_constant": 4.89, "static_dielectric_constant": 8.48, "mean_born_charges_e": {"B": 1.59, "H": 0.07, "N": -1.95}}, "notes_on_the_results": {"remarks": ["3 of the 6 melts ended with crystallites or stacked layers, and are left out."]}, "run_times": ["r²SCAN+rVV10 relaxation, perturbation theory with a field and Allen–Feldman sums in our DFT code (128 atoms): 462 s on 16 vCPUs (AMD EPYC)."]}